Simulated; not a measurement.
{"subject": "A step of wet etching: the Si–H bond of Si(SiH₃)(PH₂)(OH)–H, attacked in water by H₂O₂, as an oxidant, with 3 further water molecules", "context": "The cluster is a free molecule that stands for one site of silicon with phosphorus, with no lattice to hold it. The etchant is met in peroxide baths. Clusters and etchants are crossed systematically, so this needn't be a workable etch, and one step's rate isn't a film's etch rate.", "cluster_smiles": "O[Si:1]([SiH3])(P)[H:2]", "etchant_smiles": "[OH:3][OH:4]", "numbered_atoms": "1 is the centre, 2 leaves it, and 3 or an atom like it attacks, and parts from 4. Protons on N, O, S and halogens are free to move, so the names are of the starting forms.", "total_charge": 0, "method": {"search": "A learned potential (OrbMol-v2), with a correction for the solvent that we fitted to DFT, searched at random for the complexes, intermediates and saddles, with protons passing directly or by way of the other molecules. It kept only paths on which the named etchant breaks the named bond, though a water may bind the centre too, and which leave the cluster's other bonds whole. So an attack by another of the molecules, on another bond or on a capping group may be faster. Most of that search ran on a quicker network that we taught to copy the potential, which then refined the lowest. All structures are closed shells, so no path by way of radicals, or of the solid's own electrons and holes, was searched.", "structures_and_vibrations": "B3LYP-D4 in PySCF, in a C-PCM continuum of water with SMD's radii (but at least 2 Å for metals), then converged the lowest candidates, followed each saddle downhill to both its ends by relaxations in short steps, and gave the vibrations, by differences of its forces. Its basis is def2-SVP on H to F, and def2-TZVP on heavier atoms without the main groups' f functions, with diffuse functions on N, chalcogens and halogens. Every structure, vibration and energy here is from DFT or beyond. ", "energies": "Final energies are single points by PySCF, in the def2-TZVPD basis with density fitting, in SMD's continuum of water at 25 °C, with SMD18's radii for Br and I and at least 2 Å for each metal. Elements past Kr have def2's scalar-relativistic core potentials, and there is no other relativity, no spin–orbit coupling and no counterpoise correction. The second continuum is C-PCM, with 1.2 times the van der Waals radii (1.32 Å for H, and at least 2.4 Å for metals) and no surface tensions. The values in a vacuum are on the same structures. There most ions with two or more negative charges don't bind their last electrons, which only the basis holds in. CCSD(T) is a composite estimate of its basis limit in a vacuum, with ωB97M-V's solvation energy added: Hartree–Fock in quadruple zeta, MP2's correlation extrapolated from triple and quadruple zeta (both by PySCF), and Psi4's DLPNO-CCSD(T) less its local MP2 in triple zeta, with its normal cut-offs, but for a tight one on pairs and looser ones on triples. The bases are jun-cc-pV(n+d)Z for H, B to F and Al to Cl, cc-pwCVnZ for the d block, and aug-cc-pwCVnZ less its highest diffuse shell for the heavier p block, with core potentials from Cu on. The d block's outer cores and the heavier p block's d shells are correlated, and other cores are frozen. On 14 small reactions of ours, the local approximation was 0.014 eV (0.6% of their mean size) from canonical CCSD(T) on average, and at most 0.04 eV (3%), and bound every complex a little too weakly.", "charges_and_bond_orders": "Charges, Wiberg's bond orders (both in intrinsic atomic orbitals) and frontier levels are ωB97M-V's in SMD. Atoms are numbered by their lines in that point's own structure, and angles are in degrees.", "free_energies": "A free energy adds to each method's energy the zero-point and thermal terms of a rigid rotor and harmonic oscillator, with Grimme's free-rotor entropy for soft modes, at 1 mol/L. Each state is the lowest arrangement that was found for it, with no symmetry number or entropy of conformers, so values are for one bond. Changes of conformer and of hydrogen bonds, the moves of protons away from an intermediate's centre or within the reactants' and products' complexes, and a metal's uptake of water are all taken to be fast.", "barriers_and_rates": "The barrier is the largest rise in free energy along the path, from the separate reactants, their complex, or any intermediate that is reached before that rise's top. B3LYP-D4, with estimated thermal terms, judges which minima off the path are so reached. But where such a minimum seemed deep enough to raise the barrier, and its way in lay within about 30 kJ/mol of that top, ωB97M-V at 25 °C settles it for all methods. Every method's barrier is along the path that is lowest by ωB97M-V, which needn't be its own lowest. Rates are Eyring's, with no tunnelling or recrossing. The continuum is that of pure water at 25 °C at every temperature, which is a rough stand-in for a hot or concentrated bath, and its own entropy is counted in the energy. Bringing molecules together costs a gas's entropy here, so a barrier from the separate reactants probably grows too fast with temperature, by roughly 15 kJ/mol in 100 K, and these rates give no reliable activation energy."}, "known_errors": "These calculations missed their check against measurements, in every method. On 31 measured rates of molecules in water, ωB97M-V's barriers are 13 kJ/mol (17%) off on average, which is over a hundredfold in rate. It orders 49 of 53 clearly different pairs of molecules' rates rightly, but its differences are about as far off as the measured ones are large. Against 19 etch rates of Si, Ge and their compounds, each taken as one site's barrier, it's 27 kJ/mol (30%) off, and orders only 16 of 21 clear pairs rightly, so it doesn't predict selectivities. Its 22 activation energies are 30 kJ/mol (51%) too low on average. No molecule tested an oxidation, fluoride's attack on Si, or any bond of Si or Ge but Si–O, and nothing tested HfO₂, ZrO₂, a low-k film or any III–V compound but AlN. For Si–Si and Si–H bonds, ωB97M-V's barriers are 4 kJ/mol (5%) off on average against five etch rates of silicon, in baths with no oxidant. In our oxidations by peroxides, ωB97M-V is on average 14 kJ/mol (about 12% of the barrier) above CCSD(T) at 100 highest saddles whose O–O is over 1.7 Å, by up to 49, but on average level with it at 292 shorter ones. So a barrier with a long O–O is probably too high, and its choice between two mechanisms with unlike O–O lengths is unreliable. The products' complex is the lowest oxidised form that was found, which may lie further steps beyond the last saddle. In our own tests, three new searches in place of the one, with an earlier and less thorough way of following them up, moved 102 barriers by 4 kJ/mol (6%) on average, 13 of them by over 10, and by at most 26. Converging and vibrating the structures again in a triple-zeta basis on every atom moved 21 smaller cases' barriers by 1.2 kJ/mol (1.4%) on average, and by at most 4. The forces leave out the grid's response. Adding it, on a finer grid, moved 34 structures' free energies by 0.3 kJ/mol on average (0.4% of a typical barrier), and by at most 3.", "separate_reactants": {"about": "The zero of every level is the cluster alone at 1 mol/L, and the etchant together with its waters at 1 mol/L, each in the continuum.", "cluster": {"centre": "Si2", "centre's_charge": 0.83, "centre's_neighbours": [{"atoms": "Si2–H6", "group": "H, which leaves", "length_ang": 1.489, "bond_order": 0.89, "charge": -0.17}, {"atoms": "Si2–O1", "group": "OH", "length_ang": 1.669, "bond_order": 0.74, "charge": -0.91, "hydrogen_bonds_accepted": 0, "angle_from_the_leaving_atom": 110}, {"atoms": "Si2–Si3", "group": "SiH₃", "length_ang": 2.346, "bond_order": 0.97, "charge": 0.37, "angle_from_the_leaving_atom": 111}, {"atoms": "Si2–P4", "group": "PH₂", "length_ang": 2.266, "bond_order": 0.98, "charge": -0.17, "angle_from_the_leaving_atom": 106}], "highest_filled_eV": -9.307, "lowest_empty_eV": 0.944}, "etchant_with_its_waters": {"molecules": "H₂O₂ + 3 H₂O", "highest_filled_eV": -10.452}}, "mechanism": "oxidation in several steps", "lowest_path_found": [{"point": "the reactants' complex", "molecules": "Si₂H₇PO + H₂O₂ + 3 H₂O", "free_energy_at_25_C_kJ_per_mol": {"ωB97M-V": 24.8, "PBE0-D3(BJ)": 15.3, "r²SCAN-D4": 16.9, "LC-ωPBE-D3(BJ)": 21.4, "CCSD(T)": 27.9, "ωB97M-V in C-PCM": 24.0}, "energy_without_thermal_terms_by_ωB97M-V_kJ_per_mol": -30.7, "centre": "Si2", "centre's_charge": 0.83, "centre's_neighbours": [{"atoms": "Si2–H5", "group": "H, which leaves", "length_ang": 1.489, "bond_order": 0.9, "charge": -0.16}, {"atoms": "Si2–O1", "group": "OH", "length_ang": 1.662, "bond_order": 0.75, "charge": -0.9, "hydrogen_bonds_accepted": 1, "angle_from_the_leaving_atom": 111}, {"atoms": "Si2–Si3", "group": "SiH₃", "length_ang": 2.344, "bond_order": 0.97, "charge": 0.37, "angle_from_the_leaving_atom": 112}, {"atoms": "Si2–P4", "group": "PH₂", "length_ang": 2.273, "bond_order": 0.94, "charge": -0.15, "angle_from_the_leaving_atom": 106}]}, {"point": "saddle 1", "what": "Between the two ends of its descents, Si2–O7 forms and H23 moves from O7 to O10.", "unstable_mode_per_cm": "353i", "that_mode_mostly_changes": ["O7–H23", "O10–H23"], "free_energy_at_25_C_kJ_per_mol": {"ωB97M-V": 74.2, "PBE0-D3(BJ)": 67.5, "r²SCAN-D4": 56.8, "LC-ωPBE-D3(BJ)": 74.4, "CCSD(T)": 82.8, "ωB97M-V in C-PCM": 75.0}, "energy_without_thermal_terms_by_ωB97M-V_kJ_per_mol": 18.6, "note": "By ωB97M-V, with the thermal terms, it lies under a neighbouring minimum, and so is no barrier from that side.", "centre": "Si2", "centre's_charge": 0.87, "centre's_neighbours": [{"atoms": "Si2–H5", "group": "H, which leaves", "length_ang": 1.531, "bond_order": 0.8, "charge": -0.26}, {"atoms": "Si2–O1", "group": "OH", "length_ang": 1.718, "bond_order": 0.66, "charge": -0.86, "hydrogen_bonds_accepted": 1, "angle_from_the_leaving_atom": 93}, {"atoms": "Si2–Si3", "group": "SiH₃", "length_ang": 2.35, "bond_order": 0.93, "charge": 0.33, "angle_from_the_leaving_atom": 97}, {"atoms": "Si2–P4", "group": "PH₂", "length_ang": 2.29, "bond_order": 0.9, "charge": -0.18, "angle_from_the_leaving_atom": 93}, {"atoms": "Si2–O7", "group": "O(O)", "length_ang": 2.009, "bond_order": 0.32, "charge": -0.48, "hydrogen_bonds_accepted": 1, "angle_from_the_leaving_atom": 173}], "other_changing_bonds": [{"atoms": "O7–H23", "length_ang": 1.292, "bond_order": 0.35}, {"atoms": "O10–H23", "length_ang": 1.142, "bond_order": 0.49}]}, {"point": "intermediate 1", "what": "an adduct", "molecules": "Si₂H₈PO₃⁻ + H₃O⁺ + 2 H₂O", "free_energy_at_25_C_kJ_per_mol": {"ωB97M-V": 79.4, "PBE0-D3(BJ)": 72.1, "r²SCAN-D4": 61.2, "LC-ωPBE-D3(BJ)": 80.5, "CCSD(T)": 86.9, "ωB97M-V in C-PCM": 82.6}, "energy_without_thermal_terms_by_ωB97M-V_kJ_per_mol": 17.5, "centre": "Si2", "centre's_charge": 0.89, "centre's_neighbours": [{"atoms": "Si2–H5", "group": "H, which leaves", "length_ang": 1.539, "bond_order": 0.78, "charge": -0.27}, {"atoms": "Si2–O1", "group": "OH", "length_ang": 1.726, "bond_order": 0.64, "charge": -0.86, "hydrogen_bonds_accepted": 1, "angle_from_the_leaving_atom": 92}, {"atoms": "Si2–Si3", "group": "SiH₃", "length_ang": 2.352, "bond_order": 0.92, "charge": 0.31, "angle_from_the_leaving_atom": 96}, {"atoms": "Si2–P4", "group": "PH₂", "length_ang": 2.302, "bond_order": 0.87, "charge": -0.19, "angle_from_the_leaving_atom": 91}, {"atoms": "Si2–O7", "group": "O(O)", "length_ang": 1.911, "bond_order": 0.39, "charge": -0.51, "hydrogen_bonds_accepted": 1, "angle_from_the_leaving_atom": 171}]}, {"point": "saddle 2", "what": "Between the two ends of its descents, H5–O6 forms, Si2–H5 breaks, O6–O7 breaks and H23 moves from O10 to O7.", "unstable_mode_per_cm": "592i", "that_mode_mostly_changes": ["H5–O6", "O6–O7"], "free_energy_at_25_C_kJ_per_mol": {"ωB97M-V": 120.7, "PBE0-D3(BJ)": 99.2, "r²SCAN-D4": 65.3, "LC-ωPBE-D3(BJ)": 136.2, "CCSD(T)": 119.3, "ωB97M-V in C-PCM": 125.6}, "energy_without_thermal_terms_by_ωB97M-V_kJ_per_mol": 66.9, "centre": "Si2", "centre's_charge": 0.99, "centre's_neighbours": [{"atoms": "Si2–H5", "group": "H, which leaves", "length_ang": 1.602, "bond_order": 0.57, "charge": -0.2}, {"atoms": "Si2–O1", "group": "OH", "length_ang": 1.735, "bond_order": 0.58, "charge": -0.9, "hydrogen_bonds_accepted": 1, "angle_from_the_leaving_atom": 162}, {"atoms": "Si2–Si3", "group": "SiH₃", "length_ang": 2.356, "bond_order": 0.9, "charge": 0.3, "angle_from_the_leaving_atom": 91}, {"atoms": "Si2–P4", "group": "PH₂", "length_ang": 2.286, "bond_order": 0.88, "charge": -0.22, "angle_from_the_leaving_atom": 93}, {"atoms": "Si2–O6", "group": "O(O)", "length_ang": 1.726, "bond_order": 0.62, "charge": -0.56, "hydrogen_bonds_accepted": 0, "angle_from_the_leaving_atom": 65}], "other_changing_bonds": [{"atoms": "H5–O6", "length_ang": 1.78, "bond_order": 0.17}, {"atoms": "O6–O7", "length_ang": 1.66, "bond_order": 0.76}, {"atoms": "O7–H23", "length_ang": 1.469, "bond_order": 0.22}, {"atoms": "O10–H23", "length_ang": 1.049, "bond_order": 0.61}]}, {"point": "the products' complex", "molecules": "Si₂H₇PO₂ + 4 H₂O", "free_energy_at_25_C_kJ_per_mol": {"ωB97M-V": -425.3, "PBE0-D3(BJ)": -423.7, "r²SCAN-D4": -428.0, "LC-ωPBE-D3(BJ)": -425.9, "CCSD(T)": -432.3, "ωB97M-V in C-PCM": -427.5}, "energy_without_thermal_terms_by_ωB97M-V_kJ_per_mol": -485.4, "centre": "Si2", "centre's_charge": 1.17, "centre's_neighbours": [{"atoms": "Si2–H5", "group": "H(O), which leaves", "length_ang": 2.287, "bond_order": 0, "charge": 0.38}, {"atoms": "Si2–O1", "group": "OH", "length_ang": 1.661, "bond_order": 0.75, "charge": -0.9, "hydrogen_bonds_accepted": 1}, {"atoms": "Si2–Si3", "group": "SiH₃", "length_ang": 2.347, "bond_order": 0.92, "charge": 0.33}, {"atoms": "Si2–P4", "group": "PH₂", "length_ang": 2.261, "bond_order": 0.93, "charge": -0.17}, {"atoms": "Si2–O7", "group": "OH", "length_ang": 1.659, "bond_order": 0.75, "charge": -0.9, "hydrogen_bonds_accepted": 1}]}], "barrier": {"at_25_C_kJ_per_mol": {"ωB97M-V": 120.7, "PBE0-D3(BJ)": 99.2, "r²SCAN-D4": 65.3, "LC-ωPBE-D3(BJ)": 136.2, "CCSD(T)": 119.3, "ωB97M-V in C-PCM": 125.6}, "range_over_the_methods_kJ_per_mol": 70.9, "that_range_as_percent_of_ωB97M-V's_barrier": 59, "by_ωB97M-V_it_runs": "from the separate reactants to saddle 2", "its_parts_by_ωB97M-V_kJ_per_mol": {"energy_in_a_vacuum": 29.1, "the_continuum": 37.8, "zero_point_energy": -0.7, "thermal_enthalpy": -2.7, "minus_T_times_entropy": 57.1}, "the_same_rise_by_the_structures'_B3LYP-D4_kJ_per_mol": 106.6}, "rates": [{"celsius": 25, "barrier_by_ωB97M-V_kJ_per_mol": 120.7, "log10_of_the_rate_per_second_with_1_mol_per_L_of_etchant": {"ωB97M-V": -8.4, "PBE0-D3(BJ)": -4.6, "r²SCAN-D4": 1.3, "LC-ωPBE-D3(BJ)": -11.1, "CCSD(T)": -8.1, "ωB97M-V in C-PCM": -9.2}, "log10_of_the_dilute_rate_constant_from_the_separate_reactants_by_ωB97M-V_L_per_mol_s": -8.4}, {"celsius": 80, "barrier_by_ωB97M-V_kJ_per_mol": 131.8, "log10_of_the_rate_per_second_with_1_mol_per_L_of_etchant": {"ωB97M-V": -6.6, "PBE0-D3(BJ)": -3.4, "r²SCAN-D4": 1.6, "LC-ωPBE-D3(BJ)": -8.9, "CCSD(T)": -6.4, "ωB97M-V in C-PCM": -7.4}}], "another_path": {"mechanism": "oxidation in several steps", "points": ["the reactants' complex", "saddle 1", "intermediate 1", {"point": "saddle 3", "what": "Between the two ends of its descents, H19 moves from O8 to O1.", "unstable_mode_per_cm": "336i", "that_mode_mostly_changes": ["O1–H19", "O8–H19"], "free_energy_at_25_C_kJ_per_mol": {"ωB97M-V": 82.5, "PBE0-D3(BJ)": 75.9, "r²SCAN-D4": 62.2, "LC-ωPBE-D3(BJ)": 85.2, "CCSD(T)": 92.6, "ωB97M-V in C-PCM": 85.6}, "energy_without_thermal_terms_by_ωB97M-V_kJ_per_mol": 29.3, "centre": "Si2", "centre's_charge": 0.91, "centre's_neighbours": [{"atoms": "Si2–H5", "group": "H, which leaves", "length_ang": 1.546, "bond_order": 0.76, "charge": -0.28}, {"atoms": "Si2–O1", "group": "OH", "length_ang": 1.761, "bond_order": 0.57, "charge": -0.78, "hydrogen_bonds_accepted": 1, "angle_from_the_leaving_atom": 88}, {"atoms": "Si2–Si3", "group": "SiH₃", "length_ang": 2.365, "bond_order": 0.89, "charge": 0.31, "angle_from_the_leaving_atom": 91}, {"atoms": "Si2–P4", "group": "PH₂", "length_ang": 2.286, "bond_order": 0.9, "charge": -0.21, "angle_from_the_leaving_atom": 92}, {"atoms": "Si2–O7", "group": "O(O)", "length_ang": 1.825, "bond_order": 0.46, "charge": -0.55, "hydrogen_bonds_accepted": 1, "angle_from_the_leaving_atom": 173}], "other_changing_bonds": [{"atoms": "O1–H19", "length_ang": 1.266, "bond_order": 0.36}, {"atoms": "O8–H19", "length_ang": 1.148, "bond_order": 0.47}]}, {"point": "intermediate 2", "what": "an adduct", "molecules": "Si₂H₉PO₃ + 3 H₂O", "free_energy_at_25_C_kJ_per_mol": {"ωB97M-V": 44.9, "PBE0-D3(BJ)": 48.4, "r²SCAN-D4": 46.7, "LC-ωPBE-D3(BJ)": 47.3, "CCSD(T)": 51.0, "ωB97M-V in C-PCM": 45.0}, "energy_without_thermal_terms_by_ωB97M-V_kJ_per_mol": -2.7, "centre": "Si2", "centre's_charge": 0.81, "centre's_neighbours": [{"atoms": "Si2–H5", "group": "H, which leaves", "length_ang": 1.479, "bond_order": 0.9, "charge": -0.15}, {"atoms": "Si2–O1", "group": "OH₂", "length_ang": 2.348, "bond_order": 0.19, "charge": -0.77, "hydrogen_bonds_accepted": 0, "angle_from_the_leaving_atom": 78}, {"atoms": "Si2–Si3", "group": "SiH₃", "length_ang": 2.346, "bond_order": 0.96, "charge": 0.35, "angle_from_the_leaving_atom": 119}, {"atoms": "Si2–P4", "group": "PH₂", "length_ang": 2.281, "bond_order": 0.94, "charge": -0.15, "angle_from_the_leaving_atom": 118}, {"atoms": "Si2–O6", "group": "O(O)", "length_ang": 1.75, "bond_order": 0.59, "charge": -0.56, "hydrogen_bonds_accepted": 0, "angle_from_the_leaving_atom": 93}]}, {"point": "saddle 4", "what": "Between the two ends of its descents, H5–O6 forms, Si2–H5 breaks, O6–O7 breaks, H11 moves from O1 to O8 and H19 moves from O8 to O7.", "unstable_mode_per_cm": "654i", "that_mode_mostly_changes": ["H5–O6", "O6–O7"], "free_energy_at_25_C_kJ_per_mol": {"ωB97M-V": 132.2, "PBE0-D3(BJ)": 107.8, "r²SCAN-D4": 70.0, "LC-ωPBE-D3(BJ)": 149.6, "CCSD(T)": 125.5, "ωB97M-V in C-PCM": 128.2}, "energy_without_thermal_terms_by_ωB97M-V_kJ_per_mol": 75.9, "centre": "Si2", "centre's_charge": 0.94, "centre's_neighbours": [{"atoms": "Si2–H5", "group": "H, which leaves", "length_ang": 1.597, "bond_order": 0.55, "charge": -0.14}, {"atoms": "Si2–O1", "group": "OH₂", "length_ang": 1.833, "bond_order": 0.46, "charge": -0.73, "hydrogen_bonds_accepted": 0, "angle_from_the_leaving_atom": 161}, {"atoms": "Si2–Si3", "group": "SiH₃", "length_ang": 2.35, "bond_order": 0.92, "charge": 0.33, "angle_from_the_leaving_atom": 95}, {"atoms": "Si2–P4", "group": "PH₂", "length_ang": 2.273, "bond_order": 0.91, "charge": -0.18, "angle_from_the_leaving_atom": 95}, {"atoms": "Si2–O6", "group": "O(O)", "length_ang": 1.704, "bond_order": 0.67, "charge": -0.57, "hydrogen_bonds_accepted": 0, "angle_from_the_leaving_atom": 62}], "other_changing_bonds": [{"atoms": "H5–O6", "length_ang": 1.714, "bond_order": 0.21}, {"atoms": "O6–O7", "length_ang": 1.714, "bond_order": 0.69}]}, "the products' complex"], "barrier_at_25_C_kJ_per_mol": {"ωB97M-V": 132.2, "PBE0-D3(BJ)": 107.8, "r²SCAN-D4": 70.0, "LC-ωPBE-D3(BJ)": 149.6, "CCSD(T)": 125.5, "ωB97M-V in C-PCM": 128.2}}, "net_reaction": {"about": "That bond's reaction with the neutral reagent, between separate molecules in the continuum with no explicit water, each at 1 mol/L but for water, which is pure. The path's own products may differ from these, as by taking up water. Against eight measured equilibria, ωB97M-V's net reactions are 28 kJ/mol (109%) too favourable for the four in which HF replaces a borate's OH, and 6 (47%) off on average for the rest.", "smiles": "OO + O[SiH]([SiH3])P >> O + O[Si](O)([SiH3])P", "free_energy_at_25_C_kJ_per_mol": {"ωB97M-V": -436.7, "PBE0-D3(BJ)": -429.6, "r²SCAN-D4": -433.1, "LC-ωPBE-D3(BJ)": -437.1, "CCSD(T)": -447.9, "ωB97M-V in C-PCM": -434.2}, "energy_without_thermal_terms_by_ωB97M-V_kJ_per_mol": -454.2}, "other_saddles_or_held_points": {"about": "These are the structures' own B3LYP-D4 energies, with no thermal terms, above the reactants' complex. None is on the paths above.", "list": [{"between": ["the reactants' complex", "the products' complex"], "is_a_saddle": true, "energy_kJ_per_mol": 112.3, "changing_bonds_ang": ["Si–H 1.57", "Si–O 1.98", "H–O 1.65", "O–O 1.80", "O–H 1.04", "O–H 1.50"]}]}, "starts_in_the_search": 8262, "series": ["Si(SiH₃)(OH)R–H, in which what changes is the group R on the centre", "Si(SiH₃)(PH₂)(OH)–H with each etchant"], "structures_ang": {"the separate cluster": ["O -1.506 -0.118 1.108", "Si 0.086 -0.222 0.619", "Si 0.532 1.762 -0.550", "P 0.553 -2.002 -0.704", "H -1.890 -0.876 1.577", "H 0.977 -0.358 1.804", "H 1.969 1.801 -0.930", "H 0.224 2.951 0.287", "H -0.291 1.823 -1.787", "H -0.563 -1.811 -1.563", "H -0.093 -2.950 0.138"], "the reactants' complex": ["O 0.442 1.498 -0.642", "Si -1.177 1.412 -0.276", "Si -1.487 2.575 1.736", "P -1.780 -0.773 -0.113", "H -1.999 1.973 -1.383", "O 0.018 -3.118 -1.686", "O 1.281 -2.442 -1.553", "O 1.231 0.046 -2.707", "O 2.102 0.480 1.329", "O 1.572 -2.176 1.064", "H 0.750 0.988 -1.450", "H -1.098 4.006 1.618", "H -0.656 1.941 2.794", "H -2.916 2.496 2.136", "H -1.485 -0.942 1.265", "H -3.169 -0.531 0.057", "H -0.634 -2.436 -1.396", "H 1.408 -2.370 -0.555", "H 0.567 0.036 -3.414", "H 1.228 -0.871 -2.336", "H 1.797 0.858 2.167", "H 1.542 0.908 0.640", "H 1.741 -1.209 1.215", "H 0.719 -2.350 1.490"], "saddle 1": ["O -1.743 -0.665 -0.079", "Si -0.242 -1.376 0.359", "Si 0.543 -3.207 -0.888", "P 1.254 -0.293 1.713", "H -0.851 -2.172 1.517", "O -0.261 -0.316 -2.305", "O 0.452 -0.133 -1.058", "O 1.363 3.069 1.457", "O -2.334 2.003 -0.330", "O 0.223 2.273 -0.798", "H -2.500 -1.103 0.338", "H -0.557 -3.873 -1.648", "H 1.624 -2.895 -1.862", "H 1.078 -4.233 0.054", "H 2.408 -0.342 0.888", "H 1.575 -1.432 2.492", "H -1.193 -0.327 -1.999", "H -2.647 2.350 0.520", "H 1.405 2.207 1.918", "H 2.288 3.347 1.365", "H -2.199 1.033 -0.184", "H -0.766 2.336 -0.606", "H 0.386 1.146 -0.889", "H 0.694 2.603 0.027"], "intermediate 1": ["O -1.722 -0.639 -0.081", "Si -0.192 -1.338 0.308", "Si 0.488 -3.256 -0.873", "P 1.371 -0.317 1.655", "H -0.786 -2.090 1.512", "O -0.226 -0.329 -2.303", "O 0.477 -0.162 -1.041", "O 1.243 3.029 1.519", "O -2.302 2.003 -0.398", "O 0.218 2.318 -0.765", "H -2.456 -1.073 0.378", "H -0.660 -3.944 -1.536", "H 1.520 -3.033 -1.925", "H 1.056 -4.246 0.090", "H 2.525 -0.383 0.833", "H 1.664 -1.468 2.429", "H -1.161 -0.281 -2.018", "H -2.649 2.367 0.431", "H 1.362 2.144 1.924", "H 2.137 3.404 1.467", "H -2.178 1.032 -0.233", "H -0.794 2.344 -0.612", "H 0.410 1.284 -0.860", "H 0.653 2.634 0.097"], "saddle 2": ["O -0.089 -0.696 -1.633", "Si 0.625 0.778 -1.059", "Si 2.251 -0.204 0.335", "P 1.432 1.546 -3.055", "H 0.830 2.190 -0.333", "O -0.819 1.539 -0.499", "O -2.243 0.732 -0.779", "O -0.807 0.395 3.070", "O -0.827 -2.612 0.117", "O -2.229 -0.776 1.232", "H -0.956 -0.578 -2.055", "H 1.770 -0.317 1.747", "H 2.706 -1.570 -0.058", "H 3.457 0.670 0.378", "H 2.518 2.303 -2.542", "H 2.211 0.412 -3.410", "H -0.076 -2.957 0.625", "H -2.847 1.491 -0.696", "H 0.134 0.288 2.846", "H -0.952 1.355 3.073", "H -0.441 -1.991 -0.559", "H -1.674 -1.567 0.885", "H -2.296 -0.117 0.419", "H -1.679 -0.313 1.951"], "the products' complex": ["O -0.748 1.138 -0.205", "Si -0.870 -0.447 0.275", "Si -1.919 -1.757 -1.366", "P -1.919 -0.326 2.273", "H 1.209 -0.692 1.195", "O 0.556 1.353 -2.531", "O 0.636 -1.110 0.488", "O 0.899 2.569 1.541", "O 2.090 0.217 2.300", "O 2.127 -0.808 -1.875", "H -0.323 1.290 -1.098", "H -3.282 -1.227 -1.635", "H -1.150 -1.749 -2.640", "H -2.046 -3.163 -0.899", "H -3.190 -0.018 1.714", "H -2.160 -1.725 2.352", "H 1.174 0.589 -2.410", "H 0.016 1.125 -3.303", "H 0.364 3.017 2.213", "H 0.248 2.167 0.921", "H 1.847 -0.011 3.211", "H 1.703 1.116 2.146", "H 3.039 -0.560 -1.660", "H 1.700 -0.988 -1.007"], "saddle 3": ["O 0.204 1.722 0.481", "Si 1.100 0.352 1.129", "Si 2.291 -1.146 -0.262", "P 1.015 0.097 3.399", "H 2.336 1.273 1.234", "O -1.577 -0.329 1.574", "O -0.378 -0.670 0.807", "O -1.954 1.690 -0.595", "O -1.349 -1.910 -1.396", "O -1.811 0.352 -2.748", "H 0.690 2.560 0.445", "H 1.687 -2.467 -0.599", "H 2.613 -0.480 -1.560", "H 3.600 -1.420 0.401", "H 0.600 -1.257 3.496", "H 2.402 -0.168 3.544", "H -2.066 0.249 0.957", "H -0.685 -2.533 -1.728", "H -0.915 1.752 -0.111", "H -2.322 2.579 -0.729", "H -0.946 -1.506 -0.584", "H -1.598 -0.543 -2.359", "H -1.041 0.594 -3.286", "H -1.896 1.209 -1.511"], "intermediate 2": ["O 0.780 -0.937 0.844", "Si -0.385 -0.920 -1.194", "Si 0.724 1.132 -1.443", "P -2.152 -0.874 0.247", "H 0.399 -2.170 -1.303", "O -1.149 -1.148 -2.752", "O -2.085 -0.059 -2.983", "O 0.646 1.197 2.541", "O -1.916 2.036 1.970", "O 3.436 -1.390 0.285", "H 0.744 -0.168 1.470", "H 2.194 0.948 -1.303", "H 0.473 1.743 -2.777", "H 0.282 2.100 -0.405", "H -3.130 -1.392 -0.639", "H -1.873 -2.103 0.895", "H -2.198 1.224 1.499", "H -0.271 1.546 2.417", "H 0.689 0.923 3.469", "H -1.674 0.407 -3.733", "H 1.738 -1.112 0.679", "H -2.512 2.096 2.734", "H 3.649 -0.798 -0.454", "H 3.592 -2.281 -0.065"], "saddle 4": ["O 0.159 -0.791 -0.780", "Si 0.892 0.852 -0.430", "Si 2.299 0.159 1.320", "P 1.799 1.004 -2.509", "H 1.015 2.412 -0.106", "O -0.547 1.707 -0.113", "O -2.049 0.880 -0.116", "O -1.936 -0.671 -2.282", "O -0.381 -2.213 1.256", "O -1.942 -0.311 2.307", "H -0.597 -0.837 -1.460", "H 1.605 0.238 2.636", "H 2.817 -1.227 1.156", "H 3.463 1.084 1.367", "H 2.826 1.918 -2.156", "H 2.613 -0.157 -2.432", "H -0.080 -1.410 0.015", "H -2.597 1.682 -0.092", "H -2.206 0.014 -1.616", "H -1.806 -0.195 -3.117", "H -0.909 -3.000 1.051", "H -0.991 -1.594 1.748", "H -2.011 0.194 1.453", "H -1.433 0.261 2.902"]}, "run_times": ["search by a learned potential (OrbMol-v2) plus a model of solvation (24 atoms): 818 s on 32 vCPUs (AMD EPYC).", "convergence of saddles, with the descents to their ends, by B3LYP-D4 in C-PCM water, in PySCF, 5 runs (24 atoms): 552 to 627 s each on 8 vCPUs (AMD EPYC, Intel Xeon).", "relaxation of the lowest candidates by B3LYP-D4 in C-PCM water, in PySCF, 4 runs (24 atoms): 307 to 398 s each on 8 vCPUs (AMD EPYC).", "vibrations by B3LYP-D4 in C-PCM water, in PySCF, 8 runs (24 atoms): 552 to 881 s each on 16 vCPUs (AMD EPYC, Intel Xeon).", "def2-TZVPD single points in PySCF, in four functionals in SMD water, and in ωB97M-V also in C-PCM and a vacuum, 14 runs (3 to 24 atoms): 18 to 947 s each on 4 vCPUs (AMD EPYC, Intel Xeon).", "search by a learned potential (OrbMol-v2) plus a model of solvation, 3 runs (11 to 13 atoms): 25 to 121 s each on 16 vCPUs (AMD EPYC).", "relaxation of the lowest candidates by B3LYP-D4 in C-PCM water, in PySCF, 5 runs (3 to 13 atoms): 17 to 145 s each on 4 vCPUs (AMD EPYC).", "vibrations by B3LYP-D4 in C-PCM water, in PySCF, 5 runs (3 to 13 atoms): 7 to 288 s each on 4 vCPUs (AMD EPYC, Intel Xeon).", "search by a learned potential (OrbMol-v2) plus a model of solvation, 2 runs (3 to 4 atoms): 10 to 60 s each on 4 vCPUs (AMD EPYC)."]}